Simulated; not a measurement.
{"formula": "Nb3Cr3N", "space_group": "Fd-3m", "property": "vacancy", "of": {"defect": "N vacancy", "charge": 0}, "method": {"name": "r²SCAN supercell, relaxed in a fixed cell", "program": "dft", "known_error": "In 25 pure metals the vacancy's energy was 0.3 eV from the measured one on average and up to 1.1 eV off; no alloy or metallic compound was checked, and of magnetic compounds only two oxides, whose O vacancies were 0.3 and 0.9 eV too high."}, "notes": ["It is in a ferrimagnetic supercell of 56 atoms that repeats every 8.1 Å.", "In the compound the chemical potential of N is at most its element's, and wherever it is lower, the vacancy costs less by as much.", "The remaining notes are on the crystal's structure and ground state.", "r²SCAN can give a metal moments that are too large, or that the real one lacks, and can choose the wrong order.", "r²SCAN puts the magnetic metals Cr, Fe and Co too low in energy beside many of their compounds, so this crystal's energy above the hull may be too high."], "structure": {"origin_choice": 2, "cell": {"a": 11.461}, "sites": [["Nb", "48f", 0.4326, 0.125, 0.125], ["Cr", "16c", 0, 0, 0], ["Cr", "32e", 0.2039, 0.2039, 0.2039], ["N", "16d", 0.5, 0.5, 0.5]], "relaxed_in": "r²SCAN", "starting_structure": "a calculated one from the Materials Project"}, "values": {"formation_energy_with_its_atom_put_in_its_element_eV": 3.74, "the_same_with_no_atom_moved_eV": 3.8, "element_as": "N₂ molecules", "change_of_net_moment_muB": -0.1}, "ground_state": {"method": "r²SCAN", "program": "dft", "energy_above_hull_meV_per_atom": 107, "magnetic_order": "ferrimagnetic"}, "notes_on_the_results": {"notes": ["Relaxing moves the nearest atoms: 6 Nb by 0.02 Å outwards.", "A learned potential (PET-OMat) gave DFT its first guess, and found no other low minimum by pushing the atoms around this vacancy."]}, "run_times": {"this_property": ["The learned potential PET-OMat, relaxations of a supercell with a vacancy (55 atoms, 1 defect position): 56 s on 16 vCPUs (AMD EPYC).", "r²SCAN relaxation in a fixed cell (55 atoms, 25 k-points, spin-polarised, 4 steps): 6 s on one H100 GPU.", "r²SCAN relaxation in a fixed cell (56 atoms, 25 k-points, spin-polarised, 4 steps): 3.6 min on 16 vCPUs (AMD EPYC 7R43).", "r²SCAN single point, 2 runs (spin-polarised): 60 s (55 atoms, 25 k-points) and 6.8 min (28 atoms, 392 k-points) on 16 vCPUs (Intel Xeon).", "r²SCAN single point (28 atoms, 50 k-points, spin-polarised): 77 s on 4 vCPUs (Intel Xeon Platinum 8124M).", "r²SCAN single point (55 atoms, 196 k-points, spin-polarised): 11 s on one H100 GPU.", "Together these used 3.4 vCPU-hours and 17 s of an H100.", "Its runs, timed or not, include those on the perfect crystal, but not any shared ones behind its element's energy."]}}